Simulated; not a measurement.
{"formula": "RaCaMgP2", "space_group": "Cmc2_1", "property": "relaxed structure and formation energy", "method": {"name": "r²SCAN+rVV10", "program": "dft", "known_error": "On compounds with a large volume per atom in our tests, it missed measured formation enthalpies by 0.06 eV per atom and volumes by 1.7% on average."}, "notes": ["A learned potential took the relaxation's first steps, and DFT finished it. No distortion of lower symmetry was looked for, except any that an order of spins or orbitals brings, so the crystal may be unstable against one.", "The values with spin–orbit coupling rest on a further run, with no atom moved. All the others leave it out.", "The hull is built from a list of measured and predicted phases of these elements, in the same method. Most of those were relaxed by a learned potential and then loosely by DFT, which in a few left the potential's cell as it was.", "A label such as P1 counts that element's sites, in the structure's order.", "The formation energy is relative to bcc Ra, fcc Ca, hcp Mg and black P (measured enthalpies usually start from red P or else from white P, which lies higher).", "Our list of phases has no other structure of this formula, so none was compared.", "Nearly all the compounds of Ra from which the hull is built are copies of like elements' compounds, so a missing competing phase is likelier than usual.", "Radium has no stable isotope, so this crystal is radioactive."], "caution": "Some of these results are doubtful; see the notes after them.", "structure": {"cell": {"a": 4.375, "b": 17.716, "c": 6.992}, "sites": [["Ra", "4a", 0, 0.1982, 0], ["Ca", "4a", 0, 0.0252, 0.2863], ["Mg", "4a", 0, 0.4096, 0.1201], ["P", "4a", 0, 0.1576, 0.5283], ["P", "4a", 0, 0.4485, 0.4936]], "relaxed_in": "r²SCAN+rVV10", "before_relaxation": {"source": "a guess, made by putting other elements into another crystal's structure, with its cell estimated from like compounds, by learned potentials and a fit to DFT's volumes", "space_group": "Cmc2_1", "cell": {"a": 4.434, "b": 17.856, "c": 7.113}, "sites": [["Ra", "4a", 0, 0.1976, 0], ["Ca", "4a", 0, 0.0245, 0.2866], ["Mg", "4a", 0, 0.4107, 0.1226], ["P", "4a", 0, 0.1527, 0.5352], ["P", "4a", 0, 0.4492, 0.4924]]}}, "values": {"formation_energy_eV_per_atom": -1.213, "energy_above_hull_meV_per_atom": 0, "cohesive_energy_eV_per_atom": 3.77, "band_gap_eV": 1.06, "gap_is_direct": false, "least_direct_gap_eV": 1.18, "density_g_per_cm3": 4.32, "volume_Å3_per_atom": 27.1, "magnetic_order": "none", "formation_energy_with_spin_orbit_eV_per_atom": -1.215, "band_gap_with_spin_orbit_eV": 1.06, "least_direct_gap_with_spin_orbit_eV": 1.18, "dimensions_of_bonding": 3, "is_polar": true, "nearest_neighbours_Å": {"Mg–P": 2.57, "Ca–P": 2.89, "Ra–P": 3.37}, "neighbours": {"Ra": "6 P at 3.37 to 3.76 Å and 1 Ca at 3.66 Å [RaP₆ octahedron, uneven bonds, angles 80 to 103°]", "Ca": "5 P (1 at 2.89, 2 at 2.95 and 2 at 3.03 Å) [CaP₅ square pyramid; 1 more P at 3.71 Å]", "Mg": "4 P (2 at 2.57, 1 at 2.66 and 1 at 2.70 Å) [MgP₄ tetrahedron, angles 95 to 117°]", "P1": "2 Mg at 2.57 Å (117° apart), 1 Ca at 2.89 Å and 4 Ra (2 at 3.37, 1 at 3.38 and 1 at 3.76 Å)", "P2": "2 Mg at 2.66 and 2.70 Å, 4 Ca (2 at 2.95 and 2 at 3.03 Å) and 2 Ra at 3.40 Å"}, "shortest_distances_of_other_pairs_Å": {"Ca–Mg": 3.21, "Ca–Ca": 3.61, "Ra–Mg": 3.84}, "lowest_mixture_of_other_formulas": [{"formula": "RaCa2P2", "space_group": "P-3m1", "share_of_atoms": 0.5, "formation_energy_eV_per_atom": -1.298, "structure_is_by_analogy": true}, {"formula": "RaMg2P2", "space_group": "I4/mmm", "share_of_atoms": 0.5, "formation_energy_eV_per_atom": -1.077, "structure_is_by_analogy": true}], "energy_above_that_mixture_meV_per_atom": -26}, "notes_on_the_results": {"notes": ["Through its 6 P, Ra shares a face with 1 Ca, edges with 6 Ra, 1 Ca and 3 Mg, and corners with 2 Ra (Ra–P–Ra 157°), 7 Ca and 6 Mg. Through its 5 P, Ca shares a face with 1 Ra, edges with 1 Ra, 4 Ca and 4 Mg, and corners with 7 Ra, 4 Ca (Ca–P–Ca 143°) and 2 Mg. Through its 4 P, Mg shares edges with 3 Ra and 4 Ca, and corners with 6 Ra, 2 Ca and 4 Mg (Mg–P–Mg 117 to 124°).", "The relaxed crystal is itself among the listed phases, one built by analogy with a form of BaCaMgP₂.", "No moments survive from a start with parallel spins.", "The band gap is indirect, from Γ to the zone-boundary point k = (0, 1, 0). The least direct gap lies at the zone-boundary point k = (0, 1, 0). Here k is in the reciprocal axes of the conventional cell.", "At its size, the gap in r²SCAN+rVV10 is typically 20 to 40% too narrow, by our tests, and can be under half the real one."]}, "run_times": {"relaxation_and_ground_state": ["The learned potential PET-MAD, first guess at the structure, which DFT may not use (10 atoms): 19 s on 4 vCPUs (AMD EPYC).", "r²SCAN+rVV10 single point, 3 runs (10 atoms): from 31 s (24 k-points) to 89 s (36 k-points, spin-polarised) on 4 vCPUs (Intel Xeon), summing to 3.1 min.", "r²SCAN+rVV10 relaxation (10 atoms, 80 k-points, 7 steps): 58 s on 16 vCPUs (Intel Xeon).", "r²SCAN+rVV10 single point with band energies (10 atoms, 36 k-points, bands at 63 k-points): 21 s on 16 vCPUs (Intel Xeon).", "r²SCAN+rVV10 single point with band energies (10 atoms, 36 k-points, bands at 8 k-points): 48 s on 4 vCPUs (Intel Xeon).", "r²SCAN+rVV10+SOC single point with band energies (10 atoms, 24 k-points, bands at 12 k-points): 36 s on 16 vCPUs (Intel Xeon).", "Together these used 47 vCPU-minutes."]}}